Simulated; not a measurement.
{"film": "amorphous InGaZnO₄ of low density (5.53 g/cm³)", "defect": "one H in an oxygen vacancy", "series": "Single H atoms in oxygen vacancies in amorphous InGaZnO₄ of low density (5.53 g/cm³), from site to site", "method": "Plane-wave PAW DFT in our DFT code, at the one k-point (¼, ¼, ¼) and at the film's own fixed lattice. r²SCAN found the structures, with the middle of a smooth cutoff at 330 eV in the searches and then at 540 eV. HSE06, DD-PBE0 and HISS are single points at those structures, at 510 eV. DD-PBE0 has 1/ε∞ = 0.292 of exact exchange, by the film's calculated ε∞, and HISS is a double range-separated hybrid. An even number of electrons was relaxed without spin, and then tested for a lower magnetic state in r²SCAN, but in the hybrids only at saddles with a narrow gap. \"HSE06, relaxed\" is no single point, but has each structure converged again in HSE06. At each charge DFT relaxed starting structures about the site, and for a full shell that stayed there a learned potential proposed more. The lowest form at the site was taken, which needn't be the lowest in the cell. Where hops were searched, it then settled, step by step, into any lower minimum that it reaches with its electrons kept, either over less than 0.2 eV or, if that minimum is no hop away, by a way no higher than its lowest hop. Values are for the settled form unless they say otherwise. Only forms with the H on metal were searched, and a hydroxyl beside trapped electrons may lie lower. Further electrons count as the defect's if a metal within 4.2 Å of the H has a good share of them, so their trap may be a new bond beside it. Some starts at −1 moved metals or an O by 1 to 3 Å to make room for one, and how fast such a form arises is unknown. The learned potential followed up only the first round of those starts, and only where that gave a new or lower form. A formation energy has the Fermi level at the conduction edge, counts O from ½O₂ and H from ½H₂ at rest, and has Kumagai and Oba's correction for a charge's images. A level (q/q′) is the Fermi level at which those charges tie. Levels are counted from the same method's conduction edge in the perfect cell, with its atoms at rest, so a negative one is in the gap and a positive one in the band. That edge is at Γ, from a 2×2×2 mesh. Electrons that spread over more than a quarter of the atoms are the band's, and give no value. Atoms' shares and charges, lengths and harmonic wavenumbers are r²SCAN's. A free energy adds the ideal gas and three modes for each atom that comes or goes, and no other change in the film's vibrations or edges. To see whether the glass itself had relaxed, each full shell's form was undone, with any missing O put back in the best of up to 25 holes. A form one hop away wasn't, and may include such a gain. It's the end of one of the lowest few hops, and others may end lower. In, Ga and Zn count as bonded to O within 2.65, 2.35 and 2.5 Å, and to H within 2.45, 2.2 and 2.25. A bond to O is broken or made if it passes that by 0.15 Å on both sides. Coordinates are in Å from the O, the vacant site, the H or the middle of two H.", "film's_making": "The film is modelled by 8 cubic, periodic and stoichiometric cells of 168 atoms, with no surface and no hydrogen of their own. A learned potential cooled each from a melt, at 10 K/ps from 1,900 to 700 K, in a swollen box that it then released, which left it less dense, with wider voids. r²SCAN relaxed the cells to zero pressure, though a cube keeps a shear stress of about 1 GPa, and aged them: it put a vacancy (neutral, and +2) or a proton at each O, or a hydride beside each metal atom, relaxed, undid that and relaxed again, and kept any form that was over 0.04 eV lower with no O–O or metal–metal bond. A wider search can still find lower ones. A sputtered or ALD film isn't made so, and its structure may differ.", "known_errors": "At 34 sites r²SCAN's search was repeated with twice the effort and another seed. Of their 60 forms, 49 kept their energy within 0.05 eV. Seven came out lower, by up to 0.4 eV (about 30% of r²SCAN's gap), and four higher, by up to 0.75. Forms in five compositions were relaxed again in cells eight times as large, in r²SCAN at the lower cutoff and with no new search. Some bare vacancies then gave their electrons to the band, and fell by 0.4 to 1.5 eV (30% of r²SCAN's gap or more), so the small cell can hold forms that a film wouldn't. They were all three neutral ones whose filled level lay within 0.3 eV of the conduction edge, three of 13 from there to 0.7, and seven of nine at +1 within 0.6, but none of 13 deeper forms. With electrons kept at the defect, 39 levels moved by 0.05 eV (root mean square; 4% of that gap), and 81 formation energies by 0.06, but 20 others, in which more than five atoms move over 0.5 Å, by 0.18 (15%). At the same structures, 16 r²SCAN levels differed in VASP by 0.04 eV, and 40 formation energies by 0.07 (root mean squares; 3 and 5% of the gap). From each method's conduction edge, 29 levels lay on average 0.57 eV higher in r²SCAN than in the RPA with G₀W₀'s edge, and 0.40 higher in HSE06 (19 and 14% of G₀W₀'s gap). DD-PBE0's and HISS's differed from the RPA's by 2 and 5% of it (root mean squares), though their gaps are 17% wider. Those tests were made before starts that rearrange the film were added at −1. With about twice the starts, that form's energy then stayed within 0.05 eV at 11 of 16 sites, fell at two, by up to 0.7 eV (about half of r²SCAN's gap), and rose at three, by up to 0.5. In cells eight times as large, 20 forms with two electrons trapped beside one H were relaxed again too. Five of the nine whose filled level lay over r²SCAN's conduction edge or within 0.3 eV of it gave them to the band, but none of 11 deeper ones. With their electrons kept, their levels moved by 0.05 eV (root mean square; 3% of r²SCAN's gap). ", "lab_check": "We found no measured thermodynamic level or formation energy of this defect in an amorphous film, so those and their trends with composition are unchecked. In crystalline ZnO, r²SCAN makes H on an O site a shallow donor, as is observed. Five of hydrogen's harmonic wavenumbers in crystalline ZnO and In₂O₃ were 5.3% from measured ones in r²SCAN (root mean square, with the stretches' anharmonicity taken out), which just misses our bar of 5%. This defect's two were 8% low and 5% high. HSE06's gap of amorphous InGaZnO₄ is 21% under measured ones, and DD-PBE0's and HISS's are 8 to 9% over.", "cell": {"atoms": "In24 Ga24 Zn24 O96", "side_Å": 13.16, "film's_density_g/cm³": 5.53}, "site": "cell 4, site 114 (InGa2Zn), an O that was chosen at random, apart from its cell's others", "that_O_in_the_perfect_film": {"its_metals_(and_how_many_O_each_has)": "Ga at 1.86 Å (4 O), Zn at 1.98 Å (4 O), In at 2.29 Å (5 O), Ga at 2.29 Å (5 O)", "Bader_charge_e": -1.29, "electron's_potential_energy_over_the_mean_at_O_eV": 0.04, "atoms_within_3.5_Å_xyz": "O 0.00 0.00 0.00; Ga 1.66 -0.06 -0.85; Zn -0.82 -1.73 -0.50; In 0.95 0.34 2.05; Ga -1.80 1.02 -0.98; O -1.60 -0.62 -1.99; O 2.52 -0.44 0.76; O -2.49 1.01 0.81; O 0.13 2.21 1.87; O 1.61 -1.03 -2.37; O 2.34 1.58 -1.43; O -0.95 2.56 -1.65; O 0.13 -1.28 2.98; Ga -1.71 2.24 1.97; Zn -1.45 -2.03 2.40"}, "cell's_gap_eV": {"r²SCAN": 1.46, "HSE06": 2.6, "DD-PBE0": 3.71, "HISS": 3.5, "HSE06, relaxed": 2.68}, "calculated_static_permittivity_in_the_correction": 11.0, "charges": [{"charge": "+1", "starting_structures": "26, of which 1 went to another place or bonding", "hydrogen_is": "H on metal", "hydrogen": [{"nearest_O_Å": 2.507, "its_metals": "Ga at 1.58 Å (3 O), In at 2.35 Å (4 O)", "Bader_charge_e": -0.43}], "from_the_chosen_site_Å": 0.38, "film's_change": {"furthest_move": "Zn by 1.13 Å", "move_over_0.5_Å": "4 Zn and 1 O", "bonds_broken": "4 Zn–O", "bonds_made": "1 Ga–O and 4 Zn–O"}, "atoms_within_3.5_Å_xyz": "H 0.00 0.00 0.00; Ga 1.33 -0.31 -0.80; In 0.83 0.02 2.20; O 2.25 -0.78 0.79; O -1.52 -0.61 -1.93; Ga -2.13 0.96 -1.10; O 0.06 1.88 1.89; O -2.45 0.80 0.69; O 2.10 1.30 -1.44; O 1.40 -1.37 -2.25; Zn -1.88 -2.19 -1.03; O -1.13 2.39 -1.72; Ga -1.79 1.97 1.90; O -0.09 -1.66 2.89; Zn 0.79 2.59 -2.02", "H's_wavenumbers_cm⁻¹": [1828, 863, 569], "of_which_the_images'_correction_in_r²SCAN_eV": 0.07, "to_add_for_a_free_energy_eV": {"for its H, against 0.05 bar of H₂": {"100 °C": 0.32}, "note": "Those two gases can't be in equilibrium together. In H₂, water sets a far lower potential for O, which wasn't calculated."}}, {"charge": "0", "starting_structures": "12, of which 5 gave electrons to the conduction band", "hydrogen_is": "H on metal", "hydrogen": [{"nearest_O_Å": 2.44, "its_metals": "Ga at 1.58 Å (3 O)", "Bader_charge_e": -0.43}], "trapped_electrons": {"of_the_highest_filled_level": "In with 4 O has 29% (and gains 0.50 e), Zn with 4 O has 10% (and gains 0.10 e)", "closest_of_those_metals": "In–Zn at 2.82 Å, against 3.06 in the perfect film"}, "from_the_chosen_site_Å": 0.46, "film's_change": {"furthest_move": "O by 1.95 Å", "move_over_0.5_Å": "2 O and 1 Zn", "bonds_broken": "1 In–O and 1 Zn–O", "bonds_made": "2 Zn–O"}, "trapped_electrons'_Kohn–Sham_level_eV": {"r²SCAN": -0.12, "HSE06": -0.67, "DD-PBE0": -1.65, "HISS": -1.2, "HSE06, relaxed": -0.74}}, {"charge": "−1", "starting_structures": "113, of which 59 gave electrons to the conduction band, 7 went to another place or bonding, 1 were passed over, as undoing such a form left the glass itself lower and 2 trapped their charge elsewhere in the film", "hydrogen_is": "H on metal", "hydrogen": [{"nearest_O_Å": 2.433, "its_metals": "Zn at 1.58 Å (3 O), In at 2.05 Å (5 O), Zn at 2.20 Å (4 O)", "Bader_charge_e": -0.44}], "trapped_electrons": {"of_the_highest_filled_level": "Ga with 3 O has 19% (and gains 0.62 e), Ga with 3 O has 18% (and gains 0.56 e)", "closest_of_those_metals": "Ga–Ga at 2.37 Å, against 3.07 in the perfect film"}, "from_the_chosen_site_Å": 1.14, "film's_change": {"furthest_move": "O by 1.62 Å", "move_over_0.5_Å": "5 O, 1 Zn and 1 Ga", "bonds_broken": "1 Ga–O and 2 Zn–O", "bonds_made": "2 In–O and 2 Zn–O"}, "atoms_within_3.5_Å_xyz": "H 0.00 0.00 0.00; Zn -0.04 -1.05 -1.18; In 1.49 0.98 1.03; Zn -0.85 -1.31 1.55; O 0.67 -0.50 2.29; O -0.68 0.22 -2.55; O -2.11 1.67 -0.10; O -1.20 -2.49 -0.10; O 2.84 -0.21 -0.25; Ga -1.43 1.77 -1.86; O 0.39 2.72 1.26; O 1.96 2.17 -0.89; O -2.56 -0.55 2.15; Ga -1.41 2.88 1.13; O 0.52 -2.45 -2.35", "H's_wavenumbers_cm⁻¹": [1742, 751, 676], "trapped_electrons'_Kohn–Sham_level_eV": {"r²SCAN": -0.3, "HSE06": -0.96, "DD-PBE0": -1.94, "HISS": -1.54, "HSE06, relaxed": -1.01}, "of_which_the_images'_correction_in_r²SCAN_eV": 0.09, "to_add_for_a_free_energy_eV": {"note": "Those two gases can't be in equilibrium together. In H₂, water sets a far lower potential for O, which wasn't calculated."}}], "formation_energy_of_this_site's_vacancy_with_no_H,_before_any_settling_elsewhere,_by_charge_eV": {"+2": {"r²SCAN": 2.79, "HSE06": 3.02, "DD-PBE0": 4.0, "HISS": 4.13, "HSE06, relaxed": 3.11}, "0": {"r²SCAN": 3.76, "HSE06": 3.59, "DD-PBE0": 3.68, "HISS": 4.01, "HSE06, relaxed": 3.58}}, "energy_of_filling_it_from_H₂,_for_each_H,_with_electrons_at_the_conduction_edge_eV": {"from charge 0 to +1": {"r²SCAN": -0.99, "HSE06": -0.81, "DD-PBE0": -0.43, "HISS": -0.64, "HSE06, relaxed": -0.77}, "from charge +2 to +1": {"r²SCAN": -0.02, "HSE06": -0.24, "DD-PBE0": -0.75, "HISS": -0.76, "HSE06, relaxed": -0.29}}, "notes": ["At charge 0, in r²SCAN, the highest filled level lies over the conduction edge or within 0.6 eV of it, so in a larger cell the band may take its electrons.", "At charge −1, in r²SCAN, the highest filled level lies over the conduction edge or within 0.3 eV of it, so in a larger cell the band may take its electrons."], "note_on_the_runs": "A run of rough relaxations has up to four, with the time of all and the steps of the longest.", "run_times": ["rough r²SCAN relaxations of a search, in our DFT code, 21 runs (168 atoms): 60 to 825 s each on 8 vCPUs (AMD EPYC).", "relaxations with a learned potential, and not DFT, 2 runs (168 atoms): 5 to 6 s each on one shared H100.", "rough r²SCAN relaxations of a search, in our DFT code, 67 runs (168 atoms): 160 to 3,679 s each on 4 vCPUs (AMD EPYC, AMD EPYC 9755, Intel Xeon).", "r²SCAN relaxation and single point, in our DFT code, 5 runs (168 atoms): 251 to 630 s each on 8 vCPUs (AMD EPYC, AMD EPYC 9755, Intel Xeon).", "single points in HSE06, DD-PBE0, HISS, with the search for lower states, in our DFT code, 3 runs (168 atoms): 50 to 123 s each on one H100.", "HSE06 relaxation and single point, in our DFT code, 3 runs (168 atoms): 24 to 74 s each on one H100.", "single points in HSE06, DD-PBE0, HISS, with the search for lower states, in our DFT code, 2 runs (168 atoms): 45 to 48 s each on one H200.", "HSE06 relaxation and single point, in our DFT code, 2 runs (168 atoms): 22 to 26 s each on one H200.", "r²SCAN force constants by finite differences, in our DFT code, 3 runs (168 atoms): 232 to 370 s each on 8 vCPUs (AMD EPYC, AMD EPYC 9755).", "the molecule O₂ in each method, in our DFT code (2 atoms): 229 s on 8 vCPUs (AMD EPYC).", "the molecule H₂ in each method, in our DFT code (2 atoms): 53 s on one H200.", "single points in r²SCAN, HSE06, DD-PBE0, HISS, with the search for lower states, in our DFT code (168 atoms): 142 s on one H200.", "single points in HSE06, with the search for lower states, in our DFT code (168 atoms): 42 s on one H200."]}